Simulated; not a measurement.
{"step": "SiFCH3* → SiCH3* + F*", "face": "IrSi(011)", "about": "Part of a network of reactions for the thermal atomic layer deposition of IrSi on itself. The slab was cut from the crystal at rev-vdW-DF2's lattice (a = 5.556, b = 3.295, c = 6.265 Å), and is 7.4 Å thick, with its lowest 50% of atoms held and Si outermost. In rev-vdW-DF2 it had the lowest surface energy, by only 1 to 3%, of 38 endings of 9 low-index faces that aren't polar, each in its smallest cell, at chemical potentials midway between those of the film's equilibria with its two neighbouring solids. In rev-vdW-DF2's tests of this slab with Cl, CO and an adatom, a finer k-mesh than the energies' moved an energy of adsorption by up to 0.03 eV (1.6%), and more held layers by 0.07 eV (4.1%), where the percentages are of those energies' mean size.", "method": "Plane-wave PAW DFT in our DFT code. rev-vdW-DF2 made the structures and vibrations, from starts that learned potentials proposed, and r²SCAN+rVV10, optB88-vdW and RPBE are single points on those structures. optB88-vdW is close kin to rev-vdW-DF2, so their agreement shows little, and RPBE has no dispersion, so it binds large fragments too weakly. A star marks what is adsorbed. Each fragment is alone in its cell on a clean face, where a film that grows is crowded and rough. Energies are electronic, with no zero-point energy unless they say so. The slab is Ir48Si48, with its lowest 48 atoms held, in a cell of 1.57 nm² by 25 Å, with a dipole correction. Its k-mesh is 2×2 shifted for structures and 2×2 shifted for energies, which are extrapolated from a Gaussian smearing of 0.2 eV. Each energy had a search for lower electronic states. rev-vdW-DF2's also tested for a magnet, and the other methods have spin only where it found one. Wavenumbers are with the slab held still, so by the reduced mass the stretch of a bond to one of its atoms is too low, by up to about half where that atom is much the lighter. Reactants and products are each at their lowest found, and apart, from runs that aren't among those timed here. Atoms count as bonded within 1.22 times the sum of their covalent radii plus 0.1 Å, and hollows of different stacking aren't told apart.", "search": "The learned potential PET-MAD began 18 scans and 40 guesses with the bonds half made, and refined the lowest, which it also tried at 24 other places. Another learned potential climbed from 32 copies of the lowest tops. DFT tried 3 of the lowest paths, and a lower one may exist. Moves between sites and conformers are taken to be faster than the step. One calculator jumped between all these structures, which is the likely cause of any warning on its trajectory's energy.", "known_errors": ["Against 15 barriers of small molecules on Ru, Rh, Ir and NiAl, derived from measurements (three are those of functionals that match molecular beams, one of them RPBE), the mean absolute error was 0.41 eV (46% of the mean size) in rev-vdW-DF2, 0.50 (55%) in r²SCAN+rVV10, 0.35 (39%) in optB88-vdW and 0.16 (18%) in RPBE. On average rev-vdW-DF2 put the 7 from the gas 0.56 eV (77%) too low, the 5 splittings on the surface 0.29 eV (31%) too low and the 3 recombinations 0.28 eV (22%) too high. In rev-vdW-DF2, 29 differences between them of over 0.2 eV (0.87 on average) were 58% off, and 86% had the right sign. So rev-vdW-DF2 missed our pass mark (0.2 eV and 25%, with differences under 50% off and 85% right in sign). RPBE met it. Trends between faces are barely tested. No measured case had a halogen, a precursor or a large ligand, or was on Mo or a silicide.", "A random 162 steps were searched again on PET-MAD alone, about three times as hard and from another seed. In rev-vdW-DF2 its top was over 0.1 eV lower (about 14% of a typical barrier) in 24, and that much higher in 11. Only 10 of the lower ones were converged saddles that lead to the products, and those were at most 0.5 eV lower.", "As a test of the program alone, VASP made r²SCAN+rVV10 single points on the same structures for 1099 steps of smaller fragments without spin. Its barriers differed from our DFT code's by a mean 0.004 eV (0.6% of their mean size), and by at most 0.03."], "outcome": "The top is a saddle that was converged on DFT's forces, with a negative curvature along its mode. DFT relaxations from its two sides gave the structures before and after it. Those could stop at 0.05 eV/Å, so either may be a shelf and no true minimum.", "top_above_the_reactants_eV": {"rev-vdW-DF2": 0.49, "r²SCAN+rVV10": 0.48, "optB88-vdW": 0.53, "RPBE": 0.48, "range": "0.05 eV, 10% of their mean size (0.05 eV without RPBE)"}, "reaction_energy_eV": {"rev-vdW-DF2": 0.04, "r²SCAN+rVV10": 0.06, "optB88-vdW": 0.08, "RPBE": -0.14, "range": "0.22 eV, of values near zero (0.04 eV without RPBE)", "signs": "differ, but only by RPBE's"}, "rates": {"about": "By transition-state theory, at kT/h over the highest in free energy of the top and the two sides, with no tunnelling, diffusion or count of equivalent paths. Where two fragments meet, a constant is per site, and is to be multiplied by both coverages. The adsorbate's atoms vibrate harmonically on a rigid slab, with imaginary modes and those under 50 cm⁻¹ raised to that, which understates the entropy of what is loosely bound.", "°C": [200, 300, 400], "forward": {"rev-vdW-DF2_zero_point_change_to_the_top_eV": -0.03, "rev-vdW-DF2_prefactor_over_the_top_at_300_°C_per_s": "3.7e+12", "log10_rate_constant_per_s": {"rev-vdW-DF2": [7.6, 8.5, 9.1], "r²SCAN+rVV10": [7.7, 8.6, 9.2], "optB88-vdW": [7.1, 8.1, 8.8], "RPBE": [7.7, 8.6, 9.2], "range": [0.6, 0.5, 0.4], "range_without_RPBE": [0.6, 0.5, 0.4]}}, "backward": {"rev-vdW-DF2_zero_point_change_to_the_top_eV": 0.0, "rev-vdW-DF2_prefactor_over_the_top_at_300_°C_per_s": "2.0e+12", "log10_rate_constant_per_s": {"rev-vdW-DF2": [7.5, 8.3, 8.9], "r²SCAN+rVV10": [7.8, 8.6, 9.1], "optB88-vdW": [7.5, 8.3, 8.9], "RPBE": [5.6, 6.8, 7.6], "range": [2.2, 1.8, 1.5], "range_without_RPBE": [0.3, 0.3, 0.2]}}}, "in_rev-vdW-DF2": {"apart": {"SiFCH3*": "Si to 2 Ir", "SiCH3*": "Si to 3 Ir and 2 Si", "F*": "F to 1 Si"}, "along_the_path": {"before": {"eV_against_the_top_on_the_structures_mesh": -0.49, "parting_Si5–F6_Å": 1.62, "bonded": "Si to 2 Ir"}, "top": {"eV_against_the_top_on_the_structures_mesh": 0.0, "parting_Si5–F6_Å": 2.18, "bonded": "Si to 2 Ir; F to 1 Si"}, "after": {"eV_against_the_top_on_the_structures_mesh": -0.13, "parting_Si5–F6_Å": 3.09, "bonded": "Si to 2 Ir; F to 1 Si"}}, "at_the_top": {"bonds_to_the_slab_Å": {"Si5–Ir(s)": [2.29, 2.29], "F6–Si(s)": [1.75]}, "own_bonds_Å": {"C1–H2": 1.1, "C1–H3": 1.1, "C1–H4": 1.1, "C1–Si5": 1.86, "Si5–F6": 2.18}, "bader_charge_e": 0.5, "bader_charges_e": {"C1": -0.74, "H2": 0.04, "H3": 0.05, "H4": 0.05, "Si5": 1.97, "F6": -0.88}, "work_function_eV": {"clean": 4.95, "with_it": 4.53}, "d_band_centre_of_the_bonded_atoms_when_clean_eV": -2.11, "largest_move_of_a_slab_atom_Å": 0.42, "wavenumbers_cm-1": "99i 78 115 136 178 202 292 317 456 719 737 768 1218 1384 1391 2944 3026 3044", "structure_Å": "C1 0.00 0.00 3.07; H2 -0.06 -1.09 3.19; H3 0.88 0.36 3.63; H4 -0.91 0.47 3.47; Si5 0.19 0.36 1.26; F6 -0.24 2.46 1.66; Ir(s) 1.58 -0.38 -0.41; Ir(s) -1.09 0.50 -0.64; Si(s) -0.80 2.90 0.07"}}, "run_times": ["a search for a fragment's poses with the learned potential PET-MAD (102 atoms): 498 s on 16 vCPUs (AMD EPYC).", "a search for a step's saddles with the learned potential PET-MAD (102 atoms): 1,486 s on 16 vCPUs (Intel Xeon).", "rev-vdW-DF2 search for a saddle and its ends in our DFT code, with the learned potential PET-MAD choosing the steps (102 atoms): 1,226 s on 16 vCPUs (AMD EPYC).", "rev-vdW-DF2 relaxation of a slab in our DFT code (96 atoms): 55 s on 16 vCPUs (AMD EPYC).", "rev-vdW-DF2 single point on a slab in our DFT code, with a search for lower electronic states, 3 runs (96 to 102 atoms): 29 to 377 s each on 16 vCPUs (AMD EPYC, Intel Xeon).", "r²SCAN+rVV10 single point on a slab in our DFT code, with a search for lower electronic states, 2 runs (96 to 102 atoms): 116 to 233 s each on 16 vCPUs (AMD EPYC, Intel Xeon).", "optB88-vdW single point on a slab in our DFT code, with a search for lower electronic states, 2 runs (96 to 102 atoms): 31 to 136 s each on 16 vCPUs (AMD EPYC, Intel Xeon).", "RPBE single point on a slab in our DFT code, with a search for lower electronic states, 2 runs (96 to 102 atoms): 21 to 52 s each on 16 vCPUs (AMD EPYC).", "searches for saddles and their ends with a learned potential, and not DFT (102 atoms): 36 s on one shared H100.", "rev-vdW-DF2 force constants of an adsorbate by finite differences in our DFT code (102 atoms): 746 s on 16 vCPUs (AMD EPYC)."]}